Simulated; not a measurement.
{"film": "amorphous InGaZnO₄", "defect": "an oxygen vacancy", "method": "Plane-wave PAW DFT in VASP 6.6.1, with the potentials In_d, Ga_d_GW, Zn, O and H, at 450 eV, in a periodic amorphous cell of about 72 metal atoms, made self-consistent at the one k-point (¼, ¼, ¼). Each run begins with a rough one in PBEsol, which in a charged cell gives a BRMIX warning, as it starts from neutral atoms. Every run is a single point at a structure that r²SCAN relaxed in our DFT code, in a cell that a learned potential had quenched. A defect's structure is a minimum from a search about one site. It needn't be the lowest there, nor its charge the stable one. The cell has one defect for about 100 O, and a uniform background cancels any charge. Its O are matched to the perfect film's by the least movement, which also names any vacant site, and a distance from the defect is from the nearest of that site and its H. r²SCAN and LAK are meta-GGAs, and HSE06 is a screened hybrid. A shift is a core electron's binding energy, as XPS sees it, less its element's mean in the perfect cell. An initial-state shift has no hole, and is that of the depth of r²SCAN's 1s level, for the metals too. A shift with the hole comes from the cost in total energy of taking an electron from one atom's O 1s, In 3d, Ga 2p or Zn 2p shell and out of the cell, while the valence electrons relax, without spin, and the atoms and the other core electrons are held. That cost less the 1s level's depth is set against its mean over eight O, or two atoms of that metal, drawn at random from the perfect cell, and the difference is added to the initial-state shift. A defect's cell is aligned with the perfect one on the levels of the half of the atoms that lie furthest from the defect. The atoms described are any hydroxyl's O, the nearest metal to any H on metal and, where electrons are trapped, the nearby metal or pair of metals whose spheres gain most s electrons in r²SCAN. Beside an H, those must also match the metals that hold the electrons in our DFT code. If that leaves no O or no metal, the most changed one is added, which is that within 4 Å whose 1s level the defect moves most, up or down. In, Ga and Zn count as bonded to O within 2.65, 2.35 and 2.5 Å, and to H within 2.45, 2.2 and 2.25, and H to O within 1.3.", "film's_making": "The film is modelled by 8 cubic, periodic and stoichiometric cells of 168 atoms, with no surface and no hydrogen of their own. A learned potential cooled each from a melt, at 10 K/ps from 1,900 to 700 K, at no pressure. r²SCAN relaxed the cells to zero pressure, though a cube keeps a shear stress of about 1 GPa, and aged them: it put a vacancy (neutral, and +2) or a proton at each O, or a hydride beside each metal atom, relaxed, undid that and relaxed again, and kept any form that was over 0.04 eV lower with no O–O or metal–metal bond. A wider search can still find lower ones. A sputtered or ALD film isn't made so, and its structure may differ.", "known_errors": "An initial-state shift can have the wrong sign beside a defect: in our first 450 or so defects, r²SCAN's hole added 0.4 to 1.0 eV at a hydroxyl, and took 0.3 to 1.0 eV from a metal with trapped electrons, 0.2 ± 0.1 from a hydride's metal and 0.1 ± 0.2 from an O beside a vacancy. Beside a charged defect that was alone, with no free carriers, the shifts would be roughly 0.2 eV higher for each positive charge and lower for each negative one, which can be 100% of them, and that isn't added. The few drawn atoms leave the zero of the shifts with a hole unsure by about 0.04 eV, or 8% of a shift of 0.5 eV. In five defects' cells, a cutoff of 600 eV or four k-points moved r²SCAN's shifts by at most 0.01 eV, or 2% of their mean size. Between gases, such shifts were within about 5% of those of PySCF with all electrons, though each metal had only two or three gases. No larger cell was tried, and no second code has repeated a film.", "lab_check": "Against hydroxyls' measured O 1s shifts in eight crystalline hydroxides and oxyhydroxides, r²SCAN's were 14% (0.16 eV) off on average, mostly too small, which passes our bar of 25%. LAK's and HSE06's were 12% off. In amorphous InGaZnO₄, ZnGa₂O₄ and ZnAl₂O₄, seven separations of O 1s from a metal's line, less the same in that metal's own oxide, were 92% (0.23 eV) off in r²SCAN, which misses that bar, though the sources themselves scatter by 0.1 to 0.3 eV. The shifts of metal–metal bonds in GaSe and InSe had the right sign and were 33% too small, but are too few for a test. No shift at a vacancy or a hydride was checked.", "series": "XPS shifts: oxygen vacancies in amorphous InGaZnO₄", "cell": {"name": "cell 8, site 160", "atoms_with_no_defect": "In24 Ga24 Zn24 O96", "side_Å": 12.92, "film's_density_g/cm³": 5.84}, "charge": "0", "metals_about_the_vacant_site_in_the_perfect_film": "InZn3", "atoms_within_4_Å_of_the_defect_or_described_below,_by_their_numbers_in_this_cell,_xyz_in_Å": "the vacant site: 0.00 0.00 0.00; Zn 50: -1.51 0.03 0.56; Zn 58: 0.03 0.29 -1.73; In 9: 0.55 -1.68 0.79; Zn 53: 0.58 2.47 -0.05; O 103: -0.79 2.10 -1.29; O 164: 1.97 -0.02 -2.11; O 82: 2.70 -1.06 0.51; O 77: -1.86 -2.16 0.71; O 92: -1.72 1.02 2.27; O 105: 1.61 1.96 1.66; O 107: 0.41 -1.07 2.97; O 141: 1.26 -2.72 -1.13; O 159: -3.22 0.48 -0.10; Ga 42: 2.65 -1.52 -1.29; O 135: -1.03 0.09 -3.39; Ga 47: -0.75 0.21 3.59; Zn 60: -2.55 -2.49 -1.06; O 149: 2.26 2.82 -1.09; O 130: -1.35 -2.48 -2.57; Zn 54: 2.13 0.75 3.17", "about_this_form": ["In r²SCAN this form's highest filled level lies 0.3 to 0.7 eV under the conduction edge. "], "atoms": [{"line": "O 1s of atom 103", "is": "the most changed O within 4 Å", "neighbours_(and_how_many_O_each_metal_has)": "Zn at 1.89 Å (4 O), Zn at 2.03 Å (4 O), Zn at 2.04 Å (3 O), In at 2.45 Å (6 O)", "from_the_defect_Å": 2.59, "in_the_perfect_film": "Zn at 1.93 Å (5 O), Zn at 1.96 Å (4 O), Zn at 2.13 Å (4 O), In at 2.36 Å (6 O)", "moved_from_there_Å": 0.12, "initial-state_shift_in_r²SCAN_eV": 0.05, "of_which_the_change_from_the_perfect_film_eV": 0.55, "shift_with_the_hole_eV": {"r²SCAN": -0.46, "LAK": -0.52, "HSE06": -0.53}}, {"line": "In 3d of atom 9", "is": "a metal with a share of the trapped electrons", "neighbours": "O at 2.14, 2.25, 2.26, 2.29 and 2.46 Å; nearest metal Zn at 2.69 Å", "from_the_defect_Å": 1.94, "in_the_perfect_film": "O at 2.09, 2.10, 2.22, 2.22, 2.24 and 2.51 Å; nearest metal Ga at 2.96 Å", "moved_from_there_Å": 0.17, "s_electrons_gained_in_r²SCAN": 0.09, "initial-state_shift_in_r²SCAN_eV": 0.17, "of_which_the_change_from_the_perfect_film_eV": 0.28, "shift_with_the_hole_eV": {"r²SCAN": -0.37, "LAK": -0.4, "HSE06": -0.45}}], "other_atoms_within_4_Å": {"columns": "the atom (and its neighbours), its distance from the defect in Å, its initial-state shift in r²SCAN, and the change in that from the perfect film, in eV", "rows": ["Zn 50 (3 O, was 4 O) 1.61 0.60 1.03", "Zn 58 (3 O, was 4 O) 1.76 0.58 0.63", "Zn 53 (4 O, was 5 O) 2.54 0.36 0.39", "O 164 (GaZn2) 2.89 -0.20 0.14", "O 82 (In2Ga) 2.94 -0.52 0.04", "O 77 (InGaZn2) 2.94 0.26 -0.24", "O 92 (InGaZn) 3.03 -0.21 0.06", "O 105 (InGaZn2) 3.03 0.33 0.17", "O 107 (In2Ga) 3.18 -0.04 -0.07", "O 141 (InGa2) 3.20 -0.28 -0.04", "O 159 (InZn2) 3.26 -0.62 0.08", "Ga 42 (4 O) 3.32 -0.35 0.01", "O 135 (Ga2Zn) 3.54 0.05 -0.03", "Ga 47 (4 O) 3.67 -0.13 -0.02", "Zn 60 (4 O) 3.71 0.13 -0.07", "O 149 (InZn3) 3.77 0.21 0.11", "O 130 (Ga2Zn) 3.81 0.03 -0.01", "Zn 54 (4 O) 3.89 0.12 0.05"]}, "initial-state_shifts_in_r²SCAN_of_the_cell's_95_O": {"mean_change_from_the_perfect_film_of_the_12_within_4_Å_eV": 0.06, "greatest_eV": {"here": 1.01, "at_the_same_sites_in_the_perfect_film": 0.99}, "number_over_+0.8_eV": {"here": 1, "at_the_same_sites_in_the_perfect_film": 1}}, "mean_seconds_for_one_hole_on_16_vCPUs,_with_the_last_two_starting_from_r²SCAN's_orbitals": {"the start in PBEsol": 292, "r²SCAN": 604, "LAK": 720, "HSE06": 3404}, "run_times": ["r²SCAN ground state, with core levels and field gradients, in VASP, 2 runs (167 to 168 atoms): 492 to 593 s each on 16 vCPUs (AMD EPYC, Intel Xeon).", "single points with a core hole in r²SCAN, then LAK, then HSE06, in VASP, 2 runs (167 atoms): 4,987 to 5,055 s each on 16 vCPUs (AMD EPYC, Intel Xeon).", "LAK ground state, with core levels and field gradients, in VASP (167 atoms): 614 s on 16 vCPUs (Intel Xeon).", "HSE06 ground state, with core levels and field gradients, in VASP (167 atoms): 4,698 s on 16 vCPUs (AMD EPYC)."]}